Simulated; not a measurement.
{"formula": "BiS2", "space_group": "C2/m", "property": "surface energy and band edges", "of": {"face": "(0 0 1)", "terminations": ["S, with Bi at 0.32 Å beneath it as cut", "S, with Bi at 0.49 Å, S at 0.97 Å and S at 1.91 Å beneath it as cut"]}, "method": {"name": "r²SCAN+rVV10 on a slab, with HSE06 for the band edges that are marked so", "program": "dft", "known_error": "In our tests on ten faces, ionisation energies were on average 0.4 eV off in HSE06 and 0.8 in r²SCAN, and up to 1.1 and 1.7 too low (MgO), and seven faces' affinities 0.3 and 0.4 eV off on average, and up to 0.9 and 1.2; the surface energy is untested."}, "notes": ["Layers, chains or molecules can stay where the learned potential left them, with forces under the limit, so the outer atoms' moves are unsure.", "The cut breaks only long contacts, 12.6 Bi–S (3.29 to 3.41 Å) per nm², for the two new faces together.", "The slab's two sides differ, so its energy and stress are their means, and any pair of numbers is in the order of the terminations.", "The slab is bare and stoichiometric. A learned potential (PET-OMat) chose its cut and starting positions, from which r²SCAN+rVV10 relaxed it, with its middle held. A reconstruction may have been missed.", "The remaining notes are on the crystal's structure and ground state.", "Without spin–orbit coupling, the gap in r²SCAN+rVV10 of a compound of Pb, Bi or Po can be far wider than the real one, as it is in PbTe and Bi₂Te₃.", "With spin–orbit coupling a gap in r²SCAN+rVV10 is usually too narrow, so it needn't be nearer the real one than the gap without."], "structure": {"cell": {"a": 15.835, "b": 4.021, "c": 11.404, "beta": 127.47}, "sites": [["Bi", "4i", 0.1053, 0, 0.3844], ["Bi", "4i", 0.203, 0, 0.1047], ["S", "4i", 0.1565, 0, 0.841], ["S", "4i", 0.2866, 0, 0.6509], ["S", "4i", 0.4229, 0, 0.4653], ["S", "4i", 0.4642, 0, 0.052]], "relaxed_in": "r²SCAN+rVV10", "starting_structure": "a calculated one from the Materials Project", "slab": {"atoms": 36, "thickness_A": 27.2, "surface_cell": {"a": 4.02, "b": 8.17, "gamma": 104.2}}}, "values": {"mean_surface_energy_J_per_m2": 0.31, "ionisation_energy_eV": [5.12, 5.25], "electron_affinity_eV": [3.81, 3.94], "ionisation_energy_hse06_eV": [5.32, 5.47], "electron_affinity_hse06_eV": [3.62, 3.77], "mean_tensile_surface_stress_averaged_over_directions_N_per_m": 0.4, "outer_atoms_move_out_from_slab_middle_A": [{"S": 0.22}, {"S": 0.09}]}, "ground_state": {"method": "r²SCAN+rVV10", "program": "dft", "energy_above_hull_meV_per_atom": 11, "magnetic_order": "none"}, "notes_on_the_results": {"notes": ["The values leave out spin–orbit coupling, which takes the crystal's gap from 1.30 to 0.90 eV, and can move both band edges."]}, "run_times": {"this_property": ["The learned potential PET-OMat, first guess at the structure, which DFT may not use (12 atoms): 8 s on 4 vCPUs (AMD EPYC).", "The learned potential PET-OMat, screening and relaxations of candidate slabs, 3 runs (at most 128 atoms): from 38 s (1 face) to 4.9 min (16 faces) on 16 vCPUs (Intel Xeon), summing to 6.5 min.", "r²SCAN+rVV10 single point, 9 runs (cell with vacuum): from 30 s (24 atoms, 15 k-points) to 4.5 min (108 atoms, 4 k-points) on 16 vCPUs, summing to 13 min.", "r²SCAN+rVV10 single point, 4 runs: from 25 s (12 atoms, 45 k-points) to 1.8 min (24 atoms, 6 k-points, cell with vacuum) on 4 vCPUs (Intel Xeon), summing to 3.2 min.", "r²SCAN+rVV10 relaxation in a fixed cell, 6 runs (cell with vacuum): from 2.1 min (24 atoms, 8 k-points, 6 steps) to 41 min (108 atoms, 4 k-points, 8 steps) on 16 vCPUs, summing to 77 min.", "r²SCAN+rVV10 single point with band energies, 3 runs (cell with vacuum): from 2.1 min (36 atoms, 15 k-points, bands at 35 k-points) to 7.2 min (108 atoms, 4 k-points, bands at 14 k-points) on 16 vCPUs (AMD EPYC), summing to 13 min.", "r²SCAN+rVV10 single point with band energies, 2 runs (12 atoms, bands at 1 k-point): 23 s (30 k-points) and 30 s (81 k-points) on 4 vCPUs (Intel Xeon).", "HSE06 single point with band energies (12 atoms, 81 k-points, bands at 7 k-points): 3.5 min on 16 vCPUs (Intel Xeon).", "HSE06 single point, 3 runs (cell with vacuum): from 2.2 min (24 atoms, 6 k-points) to 2.0 h (48 atoms, 4 k-points) on 16 vCPUs, summing to 2.3 h.", "Together these used 67 vCPU-hours.", "These runs were for 3 cuts of its faces together."]}}